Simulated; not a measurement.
{"formula": "K6Co3Cl14", "space_group": "P1", "property": "Bader charges", "method": {"name": "r²SCAN+U+rVV10 (U = 2.3 eV on Co), with Bader's analysis of the density", "program": "our DFT code", "known_error": "In our tests on over 100 crystals, our DFT code's and VASP's mean charges of an element differed by 0.01 e in the median, and by about 0.3 e at most, in perchlorates, where our DFT code's match a calculation with all the electrons."}, "notes": ["Sites are numbered by element in the order of the structure's list, and are given only where an element's atoms differ by 0.05 e or more.", "A Bader charge is not an oxidation state: in a salt it's usually smaller, and in an alloy it also counts how the atoms share the space.", "Our own script averages the atoms' charges, and gives any maximum of the density on a bond between two like atoms of a non-metal or metalloid to those atoms.", "The remaining notes are on the crystal's structure and ground state.", "In our tests on five chlorides and bromides, the gap in r²SCAN with a U was up to 1.5 eV too narrow.", "r²SCAN+U+rVV10 can choose the wrong magnetic order, or give one to a crystal that really has none.", "With a U, an order of the d orbitals can distort a crystal far more than it really does."], "caution": "The crystal's structure or ground state is in some doubt; see the notes after the results.", "structure": {"cell": {"a": 6.118, "b": 10.809, "c": 10.885, "alpha": 60.27, "beta": 89.55, "gamma": 89.61}, "sites": [["K", "1a", 0, 0, 0], ["K", "1a", 0.0003, 0.4899, 0.4131], ["K", "1a", 0.0091, 0.9036, 0.5065], ["K", "1a", 0.4629, 0.276, 0.2677], ["K", "1a", 0.4645, 0.7604, 0.8685], ["K", "1a", 0.4668, 0.3618, 0.7844], ["Co", "1a", 0.0423, 0.4658, 0.9747], ["Co", "1a", 0.5632, 0.7965, 0.3053], ["Co", "1a", 0.7052, 0.1316, 0.6403], ["Cl", "1a", 0.1632, 0.5552, 0.1134], ["Cl", "1a", 0.1644, 0.6063, 0.7476], ["Cl", "1a", 0.167, 0.2379, 0.0602], ["Cl", "1a", 0.2042, 0.7955, 0.3017], ["Cl", "1a", 0.4864, 0.0027, 0.5618], ["Cl", "1a", 0.4872, 0.052, 0.854], ["Cl", "1a", 0.4866, 0.3415, 0.5109], ["Cl", "1a", 0.6734, 0.4649, 0.9752], ["Cl", "1a", 0.6759, 0.7108, 0.1731], ["Cl", "1a", 0.682, 0.6684, 0.5213], ["Cl", "1a", 0.6847, 0.011, 0.2309], ["Cl", "1a", 0.9244, 0.2088, 0.4285], ["Cl", "1a", 0.9249, 0.2622, 0.7167], ["Cl", "1a", 0.9258, 0.9247, 0.7699]], "relaxed_in": "r²SCAN+U+rVV10 (U = 2.3 eV on Co)", "starting_structure": "a calculated one from the Alexandria database"}, "values": {"mean_charges_e": {"K": 0.86, "Co": 1.36, "Cl": -0.66}, "charges_of_unlike_sites_e": {"Co1": 1.22, "Co2": 1.39, "Co3": 1.47, "Cl1": -0.73, "Cl2": -0.73, "Cl3": -0.73, "Cl4": -0.61, "Cl5": -0.67, "Cl6": -0.7, "Cl7": -0.67, "Cl8": -0.73, "Cl9": -0.55, "Cl10": -0.57, "Cl11": -0.56, "Cl12": -0.68, "Cl13": -0.66, "Cl14": -0.66}, "mean_basin_volumes_Å3": {"K": 20.7, "Co": 11.1, "Cl": 33.0}}, "ground_state": {"method": "r²SCAN+U+rVV10", "program": "our DFT code", "energy_above_hull_meV_per_atom": 45, "magnetic_order": "ferrimagnetic", "kind_of_order_is_decided_in_this_method": false}, "notes_on_the_results": {"notes": ["The remaining notes are on the crystal's structure and ground state.", "The crystal's relaxation began in space group P3 with 23 atoms in the primitive cell, and didn't keep that symmetry.", "The magnetic order is undecided, since the lowest states are too close to rank with confidence."]}, "run_times": {"this_property": ["Our DFT code, r²SCAN+U+rVV10 single point with Bader charges (23 atoms, 72 k-points, spin-polarised): 2.5 min on 16 vCPUs (Intel Xeon)."]}}